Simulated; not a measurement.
{"formula": "Ca2TiNbO6", "space_group": "P2_1/m", "property": "band gap and magnetic moments under pressure", "method": {"name": "r²SCAN+U (U = 1.4 eV on Ti), from cells of slightly less and more volume with the shape and atoms relaxed, at 0 K", "program": "dft", "known_error": "In our tests of r²SCAN on nine mostly stiff crystals without moments, the gap's dE/d ln V was on average 1.0 eV from the measured one and its dE/dP 7 meV per GPa, though a soft crystal's error per GPa can be many times that, and those tests say nothing of a magnet's slopes."}, "notes": ["The remaining notes are on the crystal's structure and ground state.", "r²SCAN+U can choose the wrong magnetic order, or give one to a crystal that really has none.", "A U can give moments to a compound with one d electron that really has none, as it does the metal SrVO₃, and VO₂, whose ions really pair."], "structure": {"cell": {"a": 5.468, "b": 7.71, "c": 5.642, "beta": 90.23}, "sites": [["Ca", "2e", 0.014, 0.25, 0.4393], ["Ca", "2e", 0.4852, 0.25, 0.9535], ["Ti", "2a", 0, 0, 0], ["Nb", "2d", 0.5, 0, 0.5], ["O", "2e", 0.5978, 0.25, 0.5305], ["O", "2e", 0.9077, 0.25, 0.0247], ["O", "4f", 0.2112, 0.0489, 0.6985], ["O", "4f", 0.3037, 0.0509, 0.2135]], "relaxed_in": "r²SCAN+U (U = 1.4 eV on Ti)", "starting_structure": "a calculated one from the Open Quantum Materials Database"}, "values": {"gap_slope_with_pressure_meV_per_GPa": -26.6, "gap_slope_with_log_volume_eV": 4.42, "least_direct_gap_slope_with_log_volume_eV": 4.57, "log_moment_slope_with_log_volume": 0.78, "hydrostatic_bulk_modulus_GPa": 166}, "ground_state": {"method": "r²SCAN+U", "program": "dft", "energy_above_hull_meV_per_atom": 12, "band_gap_eV": 0.43, "magnetic_order": "antiferromagnetic"}, "notes_on_the_results": {"notes": ["With 2% less and more volume (steps of 0.02 in ln V), and the shape and atoms relaxed, in the same magnetic order, the pressure changes by +3.47 and −3.18 GPa, which is a bulk modulus of 166 GPa. Each 1% of volume changes a by 0.37%, b by 0.30% and c by 0.34%, and the angles too.", "The r²SCAN+U gap changes by −88 meV when squeezed and by +89 meV when stretched, so dE/d ln V is 4.42 eV and dE/dP is −26.6 meV per GPa.", "The least direct gap changes by −91 meV when squeezed and by +92 meV when stretched, so its dE/d ln V is 4.57 eV and its dE/dP is −27.5 meV per GPa.", "The integral of the spin density's size, which is 0.10 μB per atom, changes by −1.61% when squeezed and by +1.51% when stretched, so d ln m/d ln V is 0.78."]}, "run_times": {"this_property": ["r²SCAN+U relaxation in a fixed cell, 7 runs (40 atoms, 105 k-points, spin-polarised): from 75 s (2 steps) to 2.6 min (4 steps) on 16 vCPUs (AMD EPYC), summing to 15 min.", "r²SCAN+U single point with band energies, 3 runs (40 atoms, 105 k-points, spin-polarised): from 77 s to 84 s (both of those: bands at 57 k-points) on 16 vCPUs (AMD EPYC), summing to 4.0 min.", "Together these used 5.1 vCPU-hours."]}}